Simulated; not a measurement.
{"formula": "K3FeO4", "space_group": "Pnma", "property": "magnetic ground state among collinear orders", "method": {"name": "r²SCAN+U (U = 2.5 eV on Fe)", "program": "dft", "known_error": "On oxides and halides with a U in our tests, it told rightly whether a magnet has a net moment or is an antiferromagnet in 158 of 184, missed measured ordered moments by 0.3 μB on average, and gave an order to 10 of 11 that really have none. Its competing phases and elements may have used any of our builds. Put on one zero, their energies agreed within 0.13 meV per atom in nine of ten, but about one magnetic run in fifty ended in another state."}, "notes": ["The moments are spins alone, and a site's is that within a sphere whose radius is about 0.4 of its atom's shortest bond.", "A label such as O2 counts that element's sites, in the structure's order.", "In our tests on oxides, the gap in r²SCAN with a U missed measured ones by 0.5 eV on average, and was about as often too wide as too narrow."], "caution": "Some of these results are doubtful; see the notes after them.", "values": {"magnetic_order": "ferromagnetic", "kind_of_order_is_decided_in_this_method": false, "net_moment_μB_per_formula_unit": 3.0, "magnetisation_T": 0.26, "site_moments_μB": {"Fe": 2.29, "O2": 0.03, "O3": 0.12}, "list_of_orders": [{"order": "parallel spins", "energy_meV_per_magnetic_atom": 0}, {"order": "spins opposed in half of the Fe–Fe pairs at 5.37 Å, half at 5.54 Å and all at 5.70 Å", "energy_meV_per_magnetic_atom": 0.5}, {"order": "spins opposed in none of the Fe–Fe pairs at 5.37 Å, all at 5.54 Å and half at 5.70 Å", "energy_meV_per_magnetic_atom": 0.7}, {"order": "spins opposed in all of the Fe–Fe pairs at 5.37 Å, all at 5.54 Å and none at 5.70 Å", "energy_meV_per_magnetic_atom": 0.8}]}, "structure": {"cell": {"a": 7.643, "b": 9.036, "c": 7.786}, "sites": [["K", "4c", 0.1703, 0.25, 0.0571], ["K", "8d", 0.0355, 0.5354, 0.2807], ["Fe", "4c", 0.2269, 0.25, 0.5079], ["O", "4c", 0.0216, 0.25, 0.4233], ["O", "4c", 0.214, 0.25, 0.7255], ["O", "8d", 0.185, 0.5786, 0.9581]], "relaxed_in": "r²SCAN+U (U = 2.5 eV on Fe)", "starting_structure": "a measured one from the Crystallography Open Database"}, "ground_state": {"method": "r²SCAN+U", "program": "dft", "energy_above_hull_meV_per_atom": 3}, "notes_on_the_results": {"notes": ["By their coarse meshes of k-points, the list's energies can be several meV off.", "The lowest orders that were compared lie within 1 meV per magnetic atom of each other, so in this method the crystal would order only below about 10 K, if at all, unless other pairs of spins couple more strongly.", "The magnetic order is undecided, since the lowest states are too close to rank with confidence. One of them has opposed spins and no net moment, and the values are for another.", "This is the lowest state found from 17 collinear starts. The list's distances and energies, per Fe, are from rougher runs with fewer k-points, on the structure relaxed from parallel spins. With the full k-points, and relaxed only where that promised a gain, the best other state lies 0.5 meV per Fe higher. The gap depends on the order: in r²SCAN+U and on the same k-points, another state, with opposed spins and no net moment, has a gap that is 0.13 eV wider. In the rougher runs, an opposed order at +1.3 meV per Fe has a gap in r²SCAN+U that is 0.19 eV wider than parallel spins'. The list leaves out further states, from +0.9 up.", "The electrons with a U may settle in several states, and this is the lowest that a search found in this cell."]}}